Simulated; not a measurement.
{"formula": "Li2O", "space_group": "P4_2/mnm", "property": "Seebeck coefficient against doping and temperature", "of": {"carriers": "holes"}, "method": {"name": "Boltzmann equation at a constant relaxation time, on HSE06's bands with spin–orbit coupling, as our own script fitted them to its levels and r²SCAN's", "program": "The DFT code and BoltzTraP2 26.3.1", "known_error": "In our only tests with gaps over 1 eV in r²SCAN, on three oxides and TiCoSb, whose gaps reach 2.2 eV, it fell short of all 14 measured coefficients, typically by a third."}, "notes": ["BoltzTraP2 interpolated the bands from 141 k-points that symmetry leaves distinct, and misses further points near the edges by about 1 meV.", "Each mass is that of one parabolic band with as many holes and the same conductivity or Seebeck coefficient.", "The values without an axis are for grains of all orientations side by side.", "While one sign of carrier conducts, the coefficient depends on how the relaxation time changes with energy, and not on its length. The second set of values has scattering in proportion to the density of states, which in doped crystals missed measurements by more, nearly always falling short, and sometimes had the wrong sign.", "Doping only moves the Fermi level in the static crystal's bands, which is crude at 10²¹ per cm³. Phonon drag and polarons are left out, and whether the crystal can be so doped or so heated isn't calculated.", "The remaining notes are on the crystal's structure and ground state.", "The gap in r²SCAN is typically 20 to 30% too narrow, by our tests."], "caution": "Some of these results are doubtful; see the notes after them.", "values": {"net_doping_per_cm3": [1e+18, 1e+19, 1e+20, 1e+21], "seebeck_coefficient_microvolt_per_K": {"300 K": [605, 407, 217, 73], "600 K": [704, 506, 311, 141], "900 K": [780, 582, 386, 207]}, "seebeck_coefficient_with_scattering_by_density_of_states_microvolt_per_K": {"300 K": [547, 351, 165, 31], "600 K": [637, 439, 244, 70], "900 K": [696, 498, 301, 114]}, "seebeck_coefficient_by_axis_microvolt_per_K": {"a": {"300 K": [607, 410, 219, 76], "600 K": [711, 513, 318, 150], "900 K": [791, 593, 397, 218]}, "c": {"300 K": [604, 406, 216, 71], "600 K": [702, 504, 309, 138], "900 K": [776, 578, 382, 202]}}, "conductivity_over_relaxation_time_1e18_per_ohm_m_s": {"300 K": [0.016, 0.16, 1.5, 13], "600 K": [0.013, 0.13, 1.3, 11], "900 K": [0.01, 0.1, 0.98, 8.7]}, "conductivity_over_relaxation_time_by_axis_1e18_per_ohm_m_s": {"a": {"300 K": [0.0061, 0.061, 0.6, 5.2], "600 K": [0.0053, 0.053, 0.52, 4.6], "900 K": [0.0042, 0.042, 0.41, 3.7]}, "c": {"300 K": [0.035, 0.35, 3.4, 28], "600 K": [0.029, 0.29, 2.8, 24], "900 K": [0.022, 0.22, 2.1, 19]}}, "fermi_level_below_the_valence_band_top_eV": {"300 K": [-0.12, -0.06, 0.01, 0.13], "600 K": [-0.3, -0.18, -0.05, 0.1], "900 K": [-0.51, -0.33, -0.15, 0.05]}, "conductivity_mass_in_electron_masses": {"300 K": [1.8, 1.8, 1.8, 2.2], "600 K": [2.2, 2.2, 2.2, 2.6], "900 K": [2.8, 2.8, 2.9, 3.2]}, "seebeck_mass_in_electron_masses": {"300 K": [2.4, 2.4, 2.4, 2.5], "600 K": [2.6, 2.6, 2.6, 2.8], "900 K": [3.1, 3.1, 3.1, 3.4]}, "highest_power_factor_over_relaxation_time_1e10_W_per_m_K2_s": {"300 K": 8.3, "600 K": 22, "900 K": 37}, "doping_at_that_power_factor_per_cm3": {"300 K": 3e+20, "600 K": 1e+21, "900 K": 1e+21}, "seebeck_coefficient_at_that_power_factor_microvolt_per_K": {"300 K": 139, "600 K": 141, "900 K": 207}, "gap_of_these_bands_eV": 5.2}, "structure": {"cell": {"a": 4.278, "c": 3.06}, "sites": [["Li", "4f", 0.3122, 0.3122, 0], ["O", "2a", 0, 0, 0]], "relaxed_in": "r²SCAN", "starting_structure": "a calculated one from the Open Quantum Materials Database"}, "ground_state": {"method": "r²SCAN", "program": "dft", "energy_above_hull_meV_per_atom": 73, "magnetic_order": "none"}, "notes_on_the_results": {"notes": ["The bands are r²SCAN's, corrected by a fit to HSE06's own levels at 68 k-points. Near the edges the fit misses a point that is left out of it by about 6 meV, on average.", "The bands have a gap of 5.20 eV, against a gap of 4.24 eV in r²SCAN with spin–orbit coupling.", "Within 0.3 eV of their top, the valence bands have maxima at Γ (one valley) and at M (one valley, shared by 2 bands, 0.27 eV lower). Valleys with a barrier of under 15 meV between them count as one.", "The highest power factor is sought among the dopings of 10¹⁷ to 10²¹ per cm³ that give the coefficient the carriers' own sign, and leave the Fermi level within 0.5 eV of the gap. At 600 and 900 K it is still rising at one of those limits.", "The remaining notes are on the crystal's structure and ground state.", "The crystal lies 73 meV per atom above another structure of this formula, a measured one (COD 4121514) in space group Fm-3m."]}, "run_times": {"this_property": ["r²SCAN+SOC single point with band energies, 5 runs (6 atoms, 160 k-points): from 8 s (bands at 8 k-points) to 18 s (bands at 80 k-points) on 4 vCPUs (Intel Xeon), summing to 66 s.", "Gaussian-process model of a hybrid's correction to the bands, 3 runs: 1 to 2 s each on 4 vCPUs (AMD EPYC), summing to 4 s.", "HSE06+SOC single point with band energies, 2 runs (6 atoms, 108 k-points, light settings): 10 s (bands at 20 k-points) and 26 s (bands at 28 k-points) on 16 vCPUs.", "BoltzTraP2, band interpolation and Boltzmann transport (6 atoms, 6 bands, 141 irreducible k-points): 7 s on 4 vCPUs (AMD EPYC).", "BoltzTraP2, band interpolation and search for valleys (6 atoms, 6 bands, 141 irreducible k-points): 3 s on 4 vCPUs (AMD EPYC).", "Together these used 15 vCPU-minutes."]}}